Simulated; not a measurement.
{"formula": "Rb4Ac3NpTe8", "space_group": "R-3m", "property": "orbital make-up of the electronic states", "method": {"name": "r²SCAN+rVV10, with Löwdin's projections of the states", "program": "our DFT code", "known_error": "In our tests on 61 crystals, our DFT code and VASP agreed within 0.05 eV on a centre and 1 point on a share nine times in ten, but another choice of orbitals often changes a share by 10 to 60% of itself, and typically moves a centre by 0.1 eV, or by 0.3 for an early metal's d and 0.7 for a metal's p."}, "notes": ["Our DFT code projects the states on free atoms' orbitals, made orthogonal by Löwdin's method, and our own script averages over energy, so counts and shares are approximate.", "A shell's centre is the mean energy of the middle 80% of its filled states, over all its element's atoms, and its marks are the means around their 10% and 90% points. Its count includes its share of the bonds, so a formally empty shell has one too.", "Energies are from the valence-band top, and states are counted down to −12 eV, or −17 for Rb 4p, Ac 6d, Np 6d, Te 5s and Te 5p. A shell may have gaps between its marks, so its centre is a mean and needn't be a level. Weight in a distant band can pull a mark far out, and the centre too.", "In reality the 5f states of Np are much changed by spin–orbit coupling and by correlation, which are left out, so their figures are only a rough guide.", "The shares of the highest filled and the lowest empty state are means over any states that are degenerate with them. Those within 0.3 eV can differ, since a flatter band nearby can outweigh that state.", "The rest of the states lies in shells that aren't named, such as most elements' outer s, or in no orbital, as between the atoms. Most metals' empty p shells aren't projected on, so their neighbours' counts and shares take in part of that weight.", "The d shells of Ac and Np are wide enough to take in part of the neighbours' states, so their weight in the filled states can be too high.", "The f shell of Ac is empty in the free atom, so its count is mixed in from other states, and its weight in the filled states depends much on the projection.", "These states are calculated without spin–orbit coupling, which would split Rb 4p and Te 5p.", "The remaining notes are on the crystal's structure and ground state.", "A partly filled 5f shell has several states in r²SCAN, and a calculation can end in one that is up to 0.1 eV per atom above the lowest, with another gap and another ranking of the magnetic orders.", "The ground state's moments on neptunium are the spins alone, without the orbital moments that spin–orbit coupling brings. The real moments on neptunium, and their order, may be quite different, or they may vanish.", "With moments on an open 5f shell, the gap in r²SCAN+rVV10 was typically one to two thirds of HSE06's in our tests, both without spin–orbit coupling, which may narrow them.", "With spin–orbit coupling a gap in r²SCAN+rVV10 is usually too narrow, so it needn't be nearer the real one than the gap without.", "r²SCAN+rVV10 can choose the wrong magnetic order, or give one to a crystal that really has none."], "caution": "The crystal's structure or ground state is in some doubt; see the notes after the results.", "values": {"filled_shells": {"Rb 4p": {"electrons_per_atom": 6.0, "centre_eV": -11.22, "lower_mark_eV": -11.4, "upper_mark_eV": -10.8}, "Ac 6d": {"electrons_per_atom": 1.8, "centre_eV": null, "lower_mark_eV": null, "upper_mark_eV": -1.4}, "Ac 5f": {"electrons_per_atom": 0.4, "centre_eV": -2.45, "lower_mark_eV": -9.9, "upper_mark_eV": -0.9}, "Np 6d": {"electrons_per_atom": 1.9, "centre_eV": null, "lower_mark_eV": null, "upper_mark_eV": -1.5}, "Np 5f": {"electrons_per_atom": 4.2, "centre_eV": -0.52, "lower_mark_eV": -1.4, "upper_mark_eV": -0.2}, "Te 5s": {"electrons_per_atom": 1.7, "centre_eV": -10.04, "lower_mark_eV": -10.8, "upper_mark_eV": -9.8}, "Te 5p": {"electrons_per_atom": 4.7, "centre_eV": -1.7, "lower_mark_eV": -2.7, "upper_mark_eV": -1.0}}, "shares_within_0.3_eV_of_the_valence_band_top_percent": {"Np 5f": 64, "Te 5p": 28, "Ac 6d": 3, "Ac 5f": 2, "the rest": 1}, "shares_within_0.3_eV_of_the_conduction_band_bottom_percent": {"Np 5f": 76, "Ac 6d": 12, "Np 6d": 4, "Te 5p": 2, "the rest": 4}, "shares_of_the_highest_filled_state_percent": {"Np 5f": 50, "Te 5p": 44, "Ac 5f": 4, "the rest": 1}, "shares_of_the_lowest_empty_state_percent": {"Ac 6d": 53, "Np 6d": 26, "Te 5p": 7, "the rest": 14}, "other_spins_edge_below_the_valence_band_top_eV": 0.63, "other_spins_edge_above_the_conduction_band_bottom_eV": 0.14, "top_and_bottom_have_opposite_spins": false}, "structure": {"cell": {"a": 9.59, "c": 25.28}, "sites": [["Rb", "3a", 0, 0, 0], ["Rb", "9e", 0.5, 0, 0], ["Ac", "9d", 0.5, 0, 0.5], ["Np", "3b", 0, 0, 0.5], ["Te", "6c", 0, 0, 0.2397], ["Te", "18h", 0.1614, 0.8386, 0.5707]], "relaxed_in": "r²SCAN+rVV10", "starting_structure": "a calculated one from the Alexandria database"}, "ground_state": {"method": "r²SCAN+rVV10", "program": "our DFT code", "energy_above_hull_meV_per_atom": 7, "magnetic_order": "ferromagnetic", "kind_of_order_is_decided_in_this_method": false}, "notes_on_the_results": {"notes": ["Part of Ac 6d lies far down, among the s bands, which pull its lower mark down to −10.1 eV, and can pull its centre too, which comes out at −2.88 eV, so neither is given as a value.", "Part of Np 6d lies far down, among the s bands, which pull its lower mark down to −9.9 eV, and can pull its centre too, which comes out at −2.77 eV, so neither is given as a value.", "The highest energy at which Rb 4p holds most of the states is −11.07 eV, and the next band begins 0.40 eV above that.", "The remaining notes are on the crystal's structure and ground state.", "The magnetic order is undecided, since the states that were compared may fill their orbitals differently."]}, "run_times": {"this_property": ["Our DFT code, r²SCAN+rVV10 single point with density of states (16 atoms, 4×4×4 k-mesh, 7×7×7 k-mesh for the density of states, spin-polarised): 3.4 min on 16 vCPUs (Intel Xeon)."]}}